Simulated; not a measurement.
{"formula": "HfRhSi2", "space_group": "Pnma", "property": "plasma frequency and Fermi velocity", "method": {"name": "r²SCAN", "program": "The DFT code and BoltzTraP2 26.3.1", "known_error": "In our tests on 28 metals, its plasma frequencies missed the measured ones by 13% in the median and were mostly too high, most of all in the magnets Fe and FeSn, at 1.7 and 2.6 times the measured."}, "notes": ["BoltzTraP2 interpolated the bands from 376 irreducible k-points. The sums over the Fermi surface are at 300 K, without spin–orbit coupling. The plasma frequency is Drude's, unscreened. All electrons are taken to have one mean free path λ, which isn't calculated. Correlations that make electrons heavier are left out."], "structure": {"cell": {"a": 6.286, "b": 4.039, "c": 9.447}, "sites": [["Hf", "4c", 0.2434, 0.25, 0.1865], ["Rh", "4c", 0.085, 0.25, 0.9009], ["Si", "4c", 0.2295, 0.25, 0.4768], ["Si", "4c", 0.4554, 0.25, 0.8421]], "relaxed_in": "r²SCAN", "starting_structure": "a calculated one from the Alexandria database"}, "values": {"plasma_frequency_eV": 2.88, "rms_fermi_velocity_1e5_m_per_s": 3.38, "resistivity_times_mean_free_path_1e-16_ohm_m2": 21.9, "lowest_plasma_frequency_eV": 1.82, "highest_plasma_frequency_eV": 3.9, "resistivity_times_mean_free_path_along_best_axis_1e-16_ohm_m2": 12.8, "resistivity_times_mean_free_path_along_worst_axis_1e-16_ohm_m2": 43.3}, "ground_state": {"method": "r²SCAN", "program": "dft", "energy_above_hull_meV_per_atom": 59, "magnetic_order": "none"}, "notes_on_the_results": {"notes": ["The plasma frequency is 3.90 eV along b, 2.51 along a and 1.82 along c, with a root mean square of 2.88. On their own k-mesh, these sums have 0.42 states per eV and atom at the Fermi level.", "The resistivity times λ is 12.8 × 10⁻¹⁶ Ω m² along b, 27.9 along a and 43.3 along c, with a harmonic mean of 21.9."]}, "run_times": {"this_property": ["r²SCAN single point with band energies, 5 runs (16 atoms, 210 k-points): from 13 s (bands at 69 k-points) to 29 s (bands at 376 k-points) on 16 vCPUs (AMD EPYC), summing to 1.8 min.", "BoltzTraP2, band interpolation and Boltzmann transport, 3 runs (16 atoms): from 3 s (6 bands, 69 irreducible k-points) to 4 s (7 bands, 376 irreducible k-points) on 4 vCPUs (AMD EPYC), summing to 10 s.", "Together these used 29 vCPU-minutes."]}}